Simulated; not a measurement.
{"formula": "CrSbSe3", "space_group": "Pnma", "property": "surface energy and band edges", "of": {"face": "(1 0 0)", "termination": "Sb, with Se at 1.33 Å, Se at 1.71 Å, Cr at 2.90 Å and 2 Se at 4.35 Å beneath it as cut"}, "method": {"name": "r²SCAN+rVV10 on a slab, with HSE06 for the band edges that are marked so", "program": "dft", "known_error": "Magnets with a gap are untested, and on ten faces of other crystals ionisation energies were on average 0.8 eV too low in r²SCAN and 0.4 eV off in HSE06, and up to 1.7 and 1.1 too low."}, "notes": ["The slab was started in the crystal's magnetic order, and no other was tried at the face.", "The band edges are the crystal's own, and leave out the face's states in the gap.", "Layers, chains or molecules can stay where the learned potential left them, with forces under the limit, so the outer atoms' moves are unsure.", "The moments are sizes, for each element's outermost atoms, however deep those lie. Each is within a sphere whose radius is about 0.4 of its atom's shortest bond, so a change in that bond at the face changes the value by that alone.", "The cut isn't flat, but goes round some atoms.", "The cut breaks only long contacts, 19.7 Sb–Se (3.14 to 3.27 Å) per nm², for the two new faces together.", "The slab's atoms weren't shaken in DFT, so any distortion that orders the orbitals at the face may have been missed. In our tests with a U on six faces whose ions have a choice of orbitals, shaking lowered two surface energies, by 12 and 23%.", "The slab is bare and stoichiometric. A learned potential (PET-OMat) chose its cut and starting positions, from which r²SCAN+rVV10 relaxed it, with its middle held. A reconstruction may have been missed.", "The values leave out spin–orbit coupling.", "The remaining notes are on the crystal's structure and ground state.", "Without a U, the gap in r²SCAN+rVV10 of a compound with moments on an open d shell can be several times too narrow.", "r²SCAN+rVV10 can choose the wrong magnetic order, or give one to a crystal that really has none."], "caution": "Some of these results are doubtful; see the notes after them.", "values": {"surface_energy_J_per_m2": 0.53, "ionisation_energy_eV": 3.98, "electron_affinity_eV": 3.12, "ionisation_energy_hse06_eV": 4.11, "electron_affinity_hse06_eV": 2.87, "gap_at_face_eV": 0.37, "empty_surface_states_below_conduction_bottom_eV": 0.48, "tensile_surface_stress_averaged_over_directions_N_per_m": 0.5, "outer_atoms_move_out_from_slab_middle_A": {"Sb": -0.04}, "moment_within_spheres_of_topmost_atoms_μB": {"Cr": 2.92}, "their_moment_within_spheres_in_the_crystal_μB": {"Cr": 2.91}}, "structure": {"cell": {"a": 9.248, "b": 3.802, "c": 13.365}, "sites": [["Cr", "4c", 0.1568, 0.25, 0.0442], ["Sb", "4c", 0.0295, 0.25, 0.6583], ["Se", "4c", 0.1729, 0.25, 0.4837], ["Se", "4c", 0.286, 0.25, 0.2128], ["Se", "4c", 0.4991, 0.25, 0.6076]], "relaxed_in": "r²SCAN+rVV10", "starting_structure": "a calculated one from the Materials Project", "slab": {"atoms": 60, "thickness_A": 27.7, "surface_cell": {"a": 3.8, "b": 13.37, "gamma": 90.0}}}, "ground_state": {"method": "r²SCAN+rVV10", "program": "dft", "energy_above_hull_meV_per_atom": 0, "magnetic_order": "ferromagnetic"}, "notes_on_the_results": {"notes": ["Those differ slightly, which adds to the error of any difference between the runs, and can by itself fail a check."]}, "run_times": {"this_property": ["The learned potential PET-OMat, first guess at the structure, which DFT may not use (20 atoms): 10 s on 4 vCPUs (AMD EPYC).", "The learned potential PET-OMat, screening and relaxations of candidate slabs, 4 runs: from 63 s (at most 96 atoms, 1 face) to 5.6 min (at most 96 atoms, 13 faces) on 16 vCPUs, summing to 11 min.", "r²SCAN+rVV10 relaxation in a fixed cell, 6 runs (spin-polarised, cell with vacuum): from 41 s (20 atoms, 18 k-points, 6 steps) to 3.6 min (60 atoms, 12 k-points, 5 steps) on 16 vCPUs (AMD EPYC), summing to 12 min.", "r²SCAN+rVV10 single point, 11 runs (spin-polarised): from 20 s (40 atoms, 5 k-points, cell with vacuum) to 3.6 min (60 atoms, 16 k-points, cell with vacuum) on 16 vCPUs, summing to 16 min.", "r²SCAN+rVV10 single point (20 atoms, 10 k-points, spin-polarised, cell with vacuum): 39 s on 4 vCPUs (AMD EPYC).", "r²SCAN+rVV10 single point with band energies, 4 runs (spin-polarised): from 12 s (20 atoms, 48 k-points, bands at 1 k-point) to 6.1 min (60 atoms, 24 k-points, bands at 21 k-points, cell with vacuum) on 16 vCPUs (AMD EPYC), summing to 13 min.", "r²SCAN+rVV10 single point with band energies (20 atoms, 24 k-points, bands at 1 k-point, spin-polarised): 39 s on 4 vCPUs (AMD EPYC).", "HSE06 single point with band energies (20 atoms, 24 k-points, bands at 5 k-points, spin-polarised): 2.8 min on 32 vCPUs (Intel Xeon).", "PBEsol+U single point (20 atoms, 6 k-points, spin-polarised): 15 s on 4 vCPUs (AMD EPYC).", "HSE06 single point (20 atoms, 24 k-points, spin-polarised): 4.5 min on 32 vCPUs (AMD EPYC).", "HSE06 single point, 3 runs (spin-polarised, cell with vacuum): from 1.9 min (20 atoms, 10 k-points) to 11 min (40 atoms, 10 k-points) on 16 vCPUs (AMD EPYC), summing to 17 min.", "Together these used 22 vCPU-hours.", "These runs were for 3 cuts of its faces together."]}}